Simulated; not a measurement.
{"formula": "BeIn2S4", "space_group": "I-42m", "property": "Bader charges", "method": {"name": "r²SCAN, with Bader's analysis of the density", "program": "our DFT code", "known_error": "In our tests on over 100 crystals, our DFT code's and VASP's mean charges of an element differed by 0.01 e in the median, and by about 0.3 e at most, in perchlorates, where our DFT code's match a calculation with all the electrons."}, "notes": ["A Bader charge is not an oxidation state: in a salt it's usually smaller, and in an alloy it also counts how the atoms share the space.", "Our own script averages the atoms' charges, and gives any maximum of the density on a bond between two like atoms of a non-metal or metalloid to those atoms.", "The remaining notes are on the crystal's structure and ground state.", "The gap in r²SCAN is typically 20 to 30% too narrow, by our tests."], "values": {"mean_charges_e": {"Be": 1.68, "In": 1.36, "S": -1.1}, "mean_basin_volumes_Å3": {"Be": 2.0, "In": 18.6, "S": 30.1}}, "structure": {"cell": {"a": 5.63, "c": 10.083}, "sites": [["Be", "2a", 0, 0, 0], ["In", "4d", 0, 0.5, 0.25], ["S", "8i", 0.2306, 0.2306, 0.1046]], "relaxed_in": "r²SCAN", "starting_structure": "a calculated one, made by putting other elements into a structure from the Materials Project or the Crystallography Open Database and relaxing it with the learned potential PET-OMat"}, "ground_state": {"method": "r²SCAN", "program": "our DFT code", "energy_above_hull_meV_per_atom": 19, "magnetic_order": "none"}, "run_times": {"this_property": ["Our DFT code, r²SCAN single point with Bader charges (7 atoms, 245 k-points): 14 s on 4 vCPUs (Intel Xeon)."]}}